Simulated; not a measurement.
{"material": "A free film of α (corundum, R-3c) Ga2O3 with (10-10) faces, 7 layers of cations thick, at its crystal's own lattice, bare", "series": ["A free film of α (corundum, R-3c) Ga2O3 with (10-10) faces, at its crystal's own lattice, bare. What changes is the thickness."], "method": "Plane-wave PAW DFT in VASP 6.6.1, with static nuclei and a 600 eV cutoff, on a neutral periodic film of Ga28O42 with 14 Å of vacuum and a dipole correction. It was cut from the crystal's r²SCAN+rVV10 structure (indexed on a cell of 4.991, 4.991 and 13.437 Å at 90.0°, 90.0° and 120.0°), with a face of 4.991 × 13.437 Å at 90.0°. Energies are on a 3×1 k-mesh that is shifted off Γ. Levels are on a 4×2 one with Γ, which can miss a band's edge, and so are HSE06's energies, as differences from r²SCAN+rVV10's. One-shot HSE06 is HSE06's energy and levels on r²SCAN+rVV10's orbitals, without self-consistency. There is no vibrational energy, substrate or electrode. The learned potential PET-MAD, with an electrostatic term of ours, relaxed 839 arrangements of a face on 3 cuts of the crystal, with the inside held, and then 82 whole films. It also relaxed 10 starts made from the forms that like films take at another thickness or strain, in a smaller cell or in a like compound. With steps from PET-MAD, r²SCAN+rVV10 relaxed 8 structures, and this is the lowest that keeps the phase. The others ended +0.02, +0.06, +0.06, +0.06, +0.08, +0.10 and -0.47 eV from it. No larger cell was searched, and no other phase unless this film or a like one fell into it. Every atom was free, with no symmetry. The other functionals' values are single points on that structure and on its crystal's. By our own marks, a film keeps its phase if at most a twentieth of its middle layers' bonds break, as few are new, and as vectors they lie within 0.35 Å of the crystal's on average. A bond that moves by over 1.2 Å counts as broken.", "known_errors": ["r²SCAN+rVV10's bare surface energies, as means over Wulff shapes, against 17 measured on oxides, nearly all by calorimetry on powders: 28% off on average (our mark is 25%), and 7 are too large in size; the changes between them are 79% off (mark 50%), and 37 of 49 go the right way. This missed our marks. The measurements disagree too: monoclinic ZrO2 has 3.45 J/m² by its heat of solution (Radha et al., 2009), and 1.93 by that of adsorbing water (Drazin and Castro, 2015).", "r²SCAN+rVV10's shifts of the outer atoms, against 18 from diffraction on TiO2, Al2O3, MgO and ZnO: 64% off on average (our mark is 40%), and 12 are too large in size; 16 of 18 have the right sign. This missed our marks.", "The crystals' ionisation energies in HSE06, one-shot or self-consistent, against 9 from photoemission on oxides and GaN: 7% off on average (our mark is 10%), and 3 are too large in size; the changes between them are 71% off (mark 50%), and 24 of 27 go the right way. This missed our marks.", "A search with twice the effort, from another seed, found a lower form, by over 0.02 J/m², in 0 of 40 bare films that keep their phase. The largest gain was 0.00 J/m², or 0% of their mean surface energy.", "The records give the forms so found, but a film with no such start may have missed as much.", "In PBEsol, Quantum ESPRESSO's energies for each area differ from VASP's by 1.1% on average, in 82 of our bare films.", "On average over the 11 of our bare Ga2O3 films that had both, one-shot HSE06 differs from self-consistent HSE06 by 0.3% in the energy for each area, +0.09 eV (+1.2%) in the ionisation energy and +0.02 eV (+0.5%) in the gap."], "doubts": ["Some of these results are doubtful; see the notes after them."], "thickness_at_the_crystal's_density_nm": 1.01, "r²SCAN+rVV10_phase": "Of the 120 bonds that its middle has as cut, it has broken 4, and it has made 0 new. As vectors they lie 0.22 Å from the crystal's. The coordination there is 5.4. So it keeps its phase. It is only metastable, as another film that was found lies 0.47 eV a cell (17 meV per cation) lower in r²SCAN+rVV10, at the same lattice. Of the 120 bonds that that one's middle has as cut, it has broken 12, and it has made 0 new. As vectors they lie 0.42 Å from the crystal's. The coordination there is 5.3. So it has left its phase, as it was cut. Of the compound's crystals that we calculated, each turned and strained to fit, the nearest to its middle is α (corundum, R-3c), with the atoms a root-mean-square 0.36 Å off. That is no close fit.", "energies": {"about": "The film's energy over that of its crystal, for the area of its two faces, so it's their mean.", "surface_energy_J_per_m2": {"r²SCAN+rVV10": 2.02, "r²SCAN": 1.746, "PBEsol": 1.581, "LDA": 1.874, "one-shot HSE06": 1.538, "spread_as_percent_of_the_main_value": 24}, "the_compound's_usual_phase": "β (C2/m)", "the_film's_energy_over_that_phase's_crystal_meV_per_cation": {"r²SCAN+rVV10": 602.6, "r²SCAN": 550.5, "PBEsol": 497.4, "LDA": 554.3, "one-shot HSE06": 532.3}, "its_own_crystal's_part_of_that_meV_per_cation": {"r²SCAN+rVV10": -1.3, "r²SCAN": 28.6, "PBEsol": 24.7, "LDA": -6.1, "one-shot HSE06": 72.4}}, "r²SCAN+rVV10_stress": {"about": "The film's stress beyond its crystal's, as the mean of its two faces. It's positive where a face would shrink, and x is along the cell's first axis.", "surface_stress_N_per_m": {"xx": 1.62, "yy": 1.34, "xy": 0.0}}, "levels_eV": {"the_top's_vacuum_over_the_bottom's": {"r²SCAN+rVV10": 0.0, "r²SCAN": 0.0, "PBEsol": 0.0, "LDA": 0.0}, "about_the_edges": "Against the vacuum beside each face. The film's own edges are its last filled and first empty levels, wherever in the film they lie. The crystal's edges are those of the bulk, placed by the mean potential at the middle layers' cations, so they leave out surface states and confinement.", "the_film's_own_edges": {"r²SCAN+rVV10": {"top": {"ionisation_energy": 7.2, "electron_affinity": 4.78}, "bottom": {"ionisation_energy": 7.2, "electron_affinity": 4.78}, "gap": 2.43}, "one-shot HSE06": {"top": {"ionisation_energy": 8.06, "electron_affinity": 4.48}, "bottom": {"ionisation_energy": 8.06, "electron_affinity": 4.48}, "gap": 3.59}}, "the_crystal's_edges": {"r²SCAN+rVV10": {"top": {"ionisation_energy": 7.95, "electron_affinity": 4.46}, "bottom": {"ionisation_energy": 7.95, "electron_affinity": 4.46}, "gap": 3.49}, "one-shot HSE06": {"top": {"ionisation_energy": 8.72, "electron_affinity": 4.15}, "bottom": {"ionisation_energy": 8.72, "electron_affinity": 4.15}, "gap": 4.57}}}, "r²SCAN+rVV10_structure": {"about": "Coordinations are Hoppe's effective ones, with their weighted bond lengths. An anion's charge is Bader's, with its hydrogens'. A face's anions are those down to 1.2 Å under its outer layer of cations.", "space_group_within_0.05_A": "P2", "its_cut_leaves_two_like_faces": true, "the_crystal": {"coordination": 5.7, "bond_A": 1.984, "bader_charge_e": 1.97, "anions": ["6 O on 4 cations at 2.00 Å, -1.32 e"]}, "layers_of_cations_from_the_top": {"coordination": [3.8, 5.1, 5.5, 5.3, 5.5, 5.1, 3.8], "bond_A": [1.876, 1.972, 1.973, 1.972, 1.973, 1.972, 1.876], "bader_charge_e": [1.87, 1.95, 1.97, 1.97, 1.97, 1.95, 1.87]}, "spacings_between_them_A": [1.196, 1.606, 1.412, 1.412, 1.606, 1.196], "their_changes_from_the_crystal's_percent": [-17.0, 11.4, -2.0, -2.0, 11.4, -17.0], "each_face's_anions_and_any_foreign_ones_inside": {"top": ["2 O on 2 cations at 1.82 Å, -1.22 e", "4 O on 3 cations at 1.95 Å, -1.24 e", "3 O on 4 cations at 2.02 Å, -1.31 e"], "bottom": ["2 O on 2 cations at 1.82 Å, -1.22 e", "4 O on 3 cations at 1.95 Å, -1.24 e", "3 O on 4 cations at 2.02 Å, -1.31 e"]}, "cell_A": [[4.991, 0.0, 0.0], [0.0, 13.437, 0.0], [0.0, 0.0, 24.1]], "fractional_positions": {"O": "0.5938 0.6376 0.7105; 0.1936 0.0749 0.6977; 0.2666 0.4148 0.6885; 0.6898 0.8847 0.6883; 0.8598 0.2645 0.6797; 0.1285 0.7501 0.6660; 0.6916 0.4360 0.6297; 0.3093 0.2488 0.6253; 0.6764 0.0798 0.6252; 0.2978 0.9177 0.6209; 0.6869 0.7443 0.6101; 0.3228 0.5813 0.6087; 0.8420 0.2558 0.5707; 0.2006 0.0867 0.5678; 0.1703 0.4138 0.5572; 0.8259 0.9153 0.5568; 0.8037 0.5834 0.5551; 0.1549 0.7466 0.5534; 0.6499 0.0822 0.5132; 0.3580 0.2529 0.5006; 0.7149 0.4166 0.5000; 0.2821 0.9166 0.5000; 0.3579 0.5804 0.4995; 0.6498 0.7510 0.4869; 0.1549 0.0867 0.4467; 0.8037 0.2498 0.4449; 0.8258 0.9180 0.4433; 0.1703 0.4195 0.4429; 0.2005 0.7466 0.4323; 0.8419 0.5774 0.4294; 0.3227 0.2520 0.3913; 0.6868 0.0890 0.3900; 0.2977 0.9156 0.3792; 0.6762 0.7535 0.3749; 0.3092 0.5845 0.3748; 0.6915 0.3973 0.3704; 0.1283 0.0832 0.3341; 0.8597 0.5689 0.3204; 0.6896 0.9486 0.3117; 0.2665 0.4185 0.3116; 0.1933 0.7585 0.3024; 0.5932 0.1956 0.2895", "Ga": "0.4981 0.7584 0.6782; 0.4633 0.5316 0.6752; 0.4683 0.9991 0.6745; 0.5329 0.3202 0.6716; 0.0173 0.1401 0.6410; 0.9542 0.8623 0.6275; 0.0235 0.3560 0.6247; 0.0072 0.6608 0.6078; 0.5110 0.1839 0.5675; 0.4782 0.9734 0.5600; 0.5112 0.4795 0.5576; 0.4953 0.6872 0.5495; 0.9962 0.0234 0.5083; 0.0051 0.3092 0.5062; 0.0051 0.5241 0.4939; 0.9962 0.8099 0.4918; 0.4953 0.1461 0.4506; 0.5112 0.3538 0.4424; 0.4782 0.8599 0.4401; 0.5109 0.6494 0.4326; 0.0071 0.1725 0.3923; 0.0234 0.4773 0.3754; 0.9540 0.9710 0.3726; 0.0172 0.6932 0.3590; 0.5328 0.5131 0.3285; 0.4681 0.8342 0.3256; 0.4631 0.3017 0.3248; 0.4979 0.0749 0.3218"}}, "notes_on_the_results": {"doubts": ["No barrier towards the lower film was calculated, so this one may only rest on a shoulder on the way there."]}, "run_times": ["a crystal's r²SCAN+rVV10 relaxation in VASP, with steps from PET-MAD, 2 runs (10 atoms): 616 to 629 s each on 16 vCPUs (AMD EPYC).", "a search of the faces with the learned potential PET-MAD, 4 runs (70 atoms): 189 to 682 s each on 16 vCPUs (AMD EPYC, Intel Xeon).", "a film's r²SCAN+rVV10 relaxation in VASP, with steps from PET-MAD, 8 runs (70 atoms): 726 to 1,772 s each on 32 vCPUs (AMD EPYC, Intel Xeon).", "relaxations with the learned potential PET-MAD, 3 runs (70 atoms): 42 to 70 s each on 8 vCPUs (AMD EPYC, Intel Xeon).", "a film's single points in VASP, in r²SCAN+rVV10, r²SCAN, PBEsol and the LDA, with Bader's charges by critic2 (70 atoms): 2,062 s on 32 vCPUs (AMD EPYC).", "a film's one-shot HSE06 single point in VASP, after one in r²SCAN+rVV10 (70 atoms): 4,621 s on 32 vCPUs (AMD EPYC).", "a crystal's single points in VASP, in r²SCAN+rVV10, r²SCAN, PBEsol and the LDA, with Bader's charges by critic2 (10 atoms): 766 s on 8 vCPUs (Intel Xeon).", "a crystal's one-shot HSE06 single point in VASP, after one in r²SCAN+rVV10, 3 runs (10 atoms): 357 to 2,073 s each on 16 vCPUs (AMD EPYC, Intel Xeon).", "a crystal's single points in VASP, in r²SCAN+rVV10, r²SCAN, PBEsol and the LDA, with Bader's charges by critic2, 2 runs (10 atoms): 281 to 400 s each on 16 vCPUs (AMD EPYC, Intel Xeon)."]}